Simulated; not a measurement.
{"material": "amorphous Al₈₅Nb₁₅ oxide", "family": "optical oxide films and glasses", "design": {"base": "Al", "second": "Nb", "second_percent": 15, "third": null, "third_percent": 0, "fourth": null, "fourth_percent": 0}, "nominal_atomic_percent": {"Al": 32.08, "Nb": 5.66, "O": 62.26}, "method": "One cell of this glass, which learned potentials quenched from the melt and DFT then relaxed. One cell's values scatter about the glass's. Springs kept the hot anions from pairing. So fast a quench leaves more disorder than a real glass has, and the composition may really crystallise or unmix. VASP then calculated the cells in r²SCAN+rVV10 at one k-point, without spin. A cell counts as relaxed if no force is over 0.15 eV/Å. A learned potential proposes how the ions follow a strain or a field, and directions in which it slides are pinned. That can leave one cell's modulus a fifth too high. The moduli are Voigt's averages, an upper bound. Neighbours are counted within 1.32 times the cation's usual distance to its three nearest anions, and their means are over the cations. The mean bond length averages each kind of bond's median. The formation energy is from the elements' crystals and molecules, whose runs had their own cutoff and k-meshes, with no correction. The electrons' responses are plain r²SCAN's. The spectrum is of independent electrons on a finer mesh, with the empty bands raised by HSE06's shift. Tauc's line is fitted where α is 30,000 to 200,000 per cm, and no gap is given where it ends well below the cells' lowest transitions. The index is at 633 nm, from ε∞ in a finite field, with that spectrum's dispersion.", "check_against_measurements": {"summary": "Against measurements on dense films and bulk glasses of oxides and oxynitrides, this method's mean error, and its root-mean-square error in a change, were: density 1% low and 5% (45 cases); Young's modulus 18% low and 21% (29 cases); index 1% high and 3% (34 cases); dielectric constant κ 3% low and 37% (76 cases); Tauc gap 13% low and 23% (31 cases, and 1 with no value). Over amorphous materials of all sorts, they were 1% high and 2% for 50 bond lengths, and 1% high and 13% for 53 coordination numbers. No formation energy or thermal conductivity was compared.", "properties": {"density": {"bar": "met", "least_change_taken_as_resolved": "12%"}, "Young's modulus": {"bar": "missed, with an error in a change of 21% (23% among films), against a bar of 11% and 64% for predicting no change", "least_change_taken_as_resolved": "26%"}, "refractive index": {"bar": "missed, with an error in a change of 4.1% among films, against a bar of 3.5% and 19% for predicting no change", "least_change_taken_as_resolved": "7%"}, "dielectric constant κ": {"bar": "missed, with an error in a change of 37% (45% among films), against a bar of 15% and 90% for predicting no change", "least_change_taken_as_resolved": "57%"}, "Tauc gap": {"bar": "missed, with an error in a change of 23%, against a bar of 9% and 39% for predicting no change", "least_change_taken_as_resolved": "26%"}, "mean bond length": {"bar": "missed, with an error in a change of 2.7% among films, against a bar of 2% and 22% for predicting no change", "least_change_taken_as_resolved": "4%"}, "mean coordination number": {"bar": "missed, with an error in a change of 13% (15% among films), against a bar of 10% and 69% for predicting no change", "least_change_taken_as_resolved": "17%"}}}, "atoms_in_the_cell": {"Al": 33, "Nb": 5, "O": 62}, "density_g_per_cm3": 3.623, "youngs_modulus_gpa": 175.98, "mean_coordination": 4.816, "mean_bond_length_angstrom": 1.846, "formation_energy_ev_per_atom": -3.184, "bulk_modulus_gpa": 128.584, "shear_modulus_gpa": 69.18, "failures": [], "structure_from_the_learned_potential": {"cubic_cell_side_angstrom": 10.241, "positions_angstrom": {"Al": [[2.334, 7.065, 2.47], [5.239, 5.826, 2.725], [1.504, 9.759, 0.633], [7.457, 5.243, 0.255], [3.758, 0.508, 8.379], [6.088, 8.85, 2.517], [9.926, 1.386, 9.383], [4.917, 6.208, 8.524], [4.227, 0.763, 1.249], [7.119, 8.061, 9.856], [3.057, 9.763, 3.451], [10.068, 5.081, 2.373], [2.345, 7.241, 5.187], [8.323, 3.42, 7.704], [4.1, 8.166, 0.66], [4.418, 9.459, 6.192], [10.017, 4.587, 9.587], [8.042, 5.91, 7.201], [2.466, 8.081, 8.307], [2.413, 4.232, 4.09], [7.473, 9.053, 7.206], [0.941, 5.68, 7.034], [9.864, 7.645, 9.065], [7.58, 6.178, 3.732], [6.522, 1.472, 6.595], [2.174, 2.914, 6.465], [9.46, 7.577, 5.001], [9.598, 3.99, 5.24], [5.529, 7.076, 5.424], [4.309, 2.067, 4.35], [7.078, 0.978, 9.541], [9.649, 7.951, 1.857], [5.519, 4.296, 5.864]], "Nb": [[1.763, 2.512, 1.729], [8.835, 0.877, 2.392], [2.901, 3.55, 9.267], [6.073, 2.899, 1.77], [9.803, 0.684, 6.099]], "O": [[10.193, 9.598, 1.65], [5.976, 8.424, 6.534], [5.14, 0.561, 7.252], [5.81, 1.259, 0.473], [5.81, 2.514, 5.363], [1.122, 3.89, 5.27], [0.613, 6.61, 5.378], [4.851, 4.105, 2.538], [3.885, 7.476, 9.206], [6.933, 5.752, 2.009], [3.979, 7.98, 5.27], [7.066, 4.414, 6.782], [7.469, 9.874, 2.566], [9.756, 3.013, 8.771], [6.096, 7.535, 3.659], [0.612, 6.655, 2.047], [7.054, 9.541, 8.891], [2.367, 8.303, 1.133], [2.747, 2.565, 3.449], [0.425, 6.102, 8.787], [8.563, 1.068, 0.229], [9.618, 0.41, 7.962], [3.845, 0.365, 4.834], [1.23, 1.152, 10.158], [8.775, 7.704, 0.273], [9.535, 0.886, 4.064], [3.706, 10.055, 10.019], [1.272, 1.416, 6.151], [6.449, 6.483, 9.394], [9.167, 4.866, 0.895], [8.988, 4.855, 3.801], [7.664, 2.46, 2.614], [0.002, 2.228, 1.926], [5.88, 5.41, 4.475], [9.525, 4.962, 6.736], [5.941, 8.365, 0.833], [8.318, 5.003, 8.85], [4.018, 6.697, 1.803], [1.402, 3.972, 0.119], [2.415, 0.549, 2.06], [2.017, 8.387, 3.763], [1.029, 8.692, 9.224], [1.888, 4.225, 7.674], [8.485, 7.647, 7.868], [2.826, 5.947, 3.98], [3.128, 2.116, 7.981], [3.065, 9.461, 7.409], [5.042, 5.888, 6.787], [3.48, 2.456, 0.556], [2.272, 6.902, 7.029], [8.811, 7.518, 3.333], [7.91, 6.754, 5.537], [7.665, 0.213, 6.167], [9.864, 9.081, 5.74], [1.359, 4.271, 2.607], [4.236, 4.735, 9.19], [7.162, 2.089, 8.148], [4.423, 9.414, 2.327], [8.908, 2.579, 6.087], [4.963, 1.572, 2.741], [3.641, 3.557, 5.481], [6.537, 3.746, 0.2]]}}, "structure_relaxed_by_dft": {"cubic_cell_side_angstrom": 10.246, "positions_angstrom": {"Al": [[2.332, 7.073, 2.47], [5.237, 5.835, 2.73], [1.497, 9.77, 0.638], [7.459, 5.237, 0.252], [3.779, 0.51, 8.386], [6.082, 8.851, 2.521], [9.936, 1.385, 9.385], [4.921, 6.216, 8.524], [4.236, 0.769, 1.248], [7.118, 8.066, 9.874], [3.055, 9.767, 3.45], [10.071, 5.085, 2.377], [2.338, 7.246, 5.192], [8.328, 3.422, 7.714], [4.097, 8.178, 0.661], [4.424, 9.465, 6.188], [10.021, 4.591, 9.592], [8.053, 5.911, 7.204], [2.47, 8.094, 8.312], [2.413, 4.232, 4.086], [7.47, 9.054, 7.217], [0.94, 5.686, 7.045], [9.868, 7.66, 9.068], [7.578, 6.172, 3.738], [6.539, 1.476, 6.59], [2.18, 2.913, 6.467], [9.462, 7.576, 5.002], [9.606, 3.985, 5.25], [5.526, 7.076, 5.427], [4.317, 2.07, 4.347], [7.083, 0.983, 9.549], [9.648, 7.961, 1.863], [5.526, 4.297, 5.87]], "Nb": [[1.765, 2.517, 1.724], [8.83, 0.878, 2.396], [2.906, 3.556, 9.27], [6.072, 2.919, 1.764], [9.812, 0.677, 6.103]], "O": [[10.194, 9.608, 1.657], [5.975, 8.427, 6.536], [5.153, 0.565, 7.247], [5.818, 1.266, 0.477], [5.818, 2.518, 5.36], [1.123, 3.88, 5.265], [0.609, 6.608, 5.387], [4.843, 4.116, 2.542], [3.889, 7.485, 9.212], [6.931, 5.735, 2.009], [3.975, 7.983, 5.275], [7.072, 4.417, 6.79], [7.463, 9.877, 2.566], [9.761, 3.014, 8.78], [6.092, 7.528, 3.659], [0.607, 6.662, 2.051], [7.06, 9.545, 8.905], [2.366, 8.319, 1.141], [2.757, 2.571, 3.444], [0.418, 6.108, 8.797], [8.572, 1.073, 0.228], [9.624, 0.402, 7.972], [3.857, 0.363, 4.828], [1.235, 1.158, 10.164], [8.777, 7.713, 0.275], [9.526, 0.888, 4.072], [3.721, 10.055, 10.026], [1.276, 1.417, 6.157], [6.458, 6.489, 9.388], [9.172, 4.862, 0.897], [8.995, 4.855, 3.807], [7.666, 2.459, 2.612], [0.007, 2.219, 1.941], [5.887, 5.408, 4.478], [9.534, 4.96, 6.744], [5.937, 8.354, 0.841], [8.321, 4.998, 8.855], [4.013, 6.702, 1.804], [1.401, 3.973, 0.115], [2.418, 0.559, 2.06], [2.014, 8.391, 3.766], [1.035, 8.7, 9.234], [1.886, 4.226, 7.674], [8.498, 7.651, 7.864], [2.816, 5.951, 3.983], [3.135, 2.116, 7.988], [3.082, 9.469, 7.416], [5.04, 5.888, 6.788], [3.494, 2.454, 0.548], [2.268, 6.913, 7.035], [8.807, 7.518, 3.334], [7.916, 6.752, 5.541], [7.674, 0.204, 6.173], [9.887, 9.083, 5.728], [1.36, 4.274, 2.6], [4.234, 4.752, 9.2], [7.169, 2.085, 8.151], [4.421, 9.422, 2.329], [8.913, 2.576, 6.101], [4.973, 1.58, 2.735], [3.646, 3.56, 5.479], [6.535, 3.742, 0.178]]}}, "run_times": ["melt and quench on the learned potential PET-MAD-S 1.6 (with VASP's single points, to correct its pressure), 6 runs (100 to 101 atoms): 5,483 to 7,530 s each on 4 vCPUs (AMD EPYC).", "r²SCAN+rVV10 relaxation in VASP, 6 runs (100 to 101 atoms): 255 to 521 s each on 16 vCPUs (AMD EPYC, Intel Xeon).", "r²SCAN response to a field in VASP, 4 runs (100 to 101 atoms): 921 to 1,484 s each on 16 vCPUs (AMD EPYC).", "r²SCAN+rVV10 force constants in VASP, 4 runs (100 to 101 atoms): 403 to 624 s each on 16 vCPUs (AMD EPYC, Intel Xeon).", "r²SCAN+rVV10 elastic constants in VASP, 6 runs (100 to 101 atoms): 590 to 914 s each on 16 vCPUs (AMD EPYC, Intel Xeon).", "HSE06 levels in VASP, 4 runs (100 to 101 atoms): 111 to 301 s each on 16 vCPUs (AMD EPYC, Intel Xeon).", "r²SCAN optical spectrum in VASP, 4 runs (100 to 101 atoms): 415 to 600 s each on 16 vCPUs (AMD EPYC, Intel Xeon)."]}